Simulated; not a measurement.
{"formula": "CuCrP2Se6", "space_group": "C2", "property": "band gap and magnetic moments under pressure", "method": {"name": "r²SCAN+rVV10, from cells of slightly less and more volume with the shape and atoms relaxed, at 0 K", "program": "dft", "known_error": "In our tests of r²SCAN on nine mostly stiff crystals without moments, the gap's dE/d ln V was on average 1.0 eV from the measured one and its dE/dP 7 meV per GPa, though a soft crystal's error per GPa can be many times that, and those tests say nothing of a magnet's slopes."}, "notes": ["Its molecules, chains or layers are only weakly bound to one another, so the modulus, and any slope per GPa, is rough.", "The remaining notes are on the crystal's structure and ground state.", "Without a U, the gap in r²SCAN+rVV10 of a compound with moments on an open d shell can be several times too narrow.", "r²SCAN+rVV10 can choose the wrong magnetic order, or give one to a crystal that really has none."], "caution": "Some of these results are doubtful; see the notes after them.", "values": {"gap_slope_with_pressure_meV_per_GPa": -51.6, "gap_slope_with_log_volume_eV": 1.39, "least_direct_gap_slope_with_log_volume_eV": 0.18, "log_moment_slope_with_log_volume": 0.22, "hydrostatic_bulk_modulus_GPa": 27.0}, "structure": {"cell": {"a": 6.205, "b": 10.751, "c": 6.946, "beta": 106.89}, "sites": [["Cu", "2a", 0, 0, 0], ["Cr", "2a", 0, 0.6597, 0], ["P", "4c", 0.0536, 0.3269, 0.1654], ["Se", "4c", 0.2347, 0.8205, 0.2441], ["Se", "4c", 0.2422, 0.502, 0.246], ["Se", "4c", 0.2383, 0.658, 0.7549]], "relaxed_in": "r²SCAN+rVV10", "starting_structure": "a calculated one from the Materials Project"}, "ground_state": {"method": "r²SCAN+rVV10", "program": "dft", "energy_above_hull_meV_per_atom": 0, "band_gap_eV": 0.63, "magnetic_order": "ferromagnetic", "kind_of_order_is_decided_in_this_method": false}, "notes_on_the_results": {"notes": ["With 2% less and more volume (steps of 0.02 in ln V), and the shape and atoms relaxed, in the same magnetic order, the pressure changes by +0.60 and −0.48 GPa, which is a bulk modulus of 27.0 GPa. Each 1% of volume changes a by 0.15%, b by 0.14% and c by 0.66%, and the angles too.", "The r²SCAN+rVV10 gap changes by −27 meV when squeezed and by +29 meV when stretched, so dE/d ln V is 1.39 eV and dE/dP is −51.6 meV per GPa.", "The least direct gap changes by 0 meV when squeezed and by +8 meV when stretched, so its dE/d ln V is 0.18 eV and its dE/dP is −6.8 meV per GPa. The two sides differ, so that slope is rough.", "The integral of the spin density's size, which is 0.38 μB per atom, changes by −0.48% when squeezed and by +0.42% when stretched, so d ln m/d ln V is 0.22. The net moment doesn't change.", "Its elastic constants didn't settle whether the structure is mechanically stable, and these results are for it with its symmetry kept.", "A slope of under 1 eV in the volume is within the method's error, so even its sign is unsure.", "The remaining notes are on the crystal's structure and ground state.", "The magnetic order is undecided, since the lowest states are too close to rank with confidence.", "The gap depends on the order: in r²SCAN+rVV10 and on the same k-points, another state, with opposed spins and no net moment, has a gap that is 0.18 eV wider."]}, "run_times": {"this_property": ["r²SCAN+rVV10 relaxation in a fixed cell, 9 runs (10 atoms, 180 k-points, spin-polarised): from 26 s (1 step) to 89 s (7 steps) on 16 vCPUs (AMD EPYC), summing to 8.0 min.", "r²SCAN+rVV10 single point with band energies, 3 runs (10 atoms, 180 k-points, bands at 64 k-points, spin-polarised): 27 to 36 s each on 16 vCPUs (AMD EPYC), summing to 95 s.", "Together these used 2.5 vCPU-hours."]}}